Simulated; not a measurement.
{"formula": "Ba3NiTa2O9", "space_group": "P-3m1", "property": "lattice thermal conductivity", "of": {"temperature_K": 600}, "method": {"name": "the phonons' Boltzmann equation with three-phonon, four-phonon and isotope scattering but none by spins, and wave-like tunnelling between branches, on forces from r²SCAN+U", "program": "The DFT code, phono3py 4.13 and FourPhonon 1.3, with our own scripts for the force constants", "known_error": "In our test of r²SCAN near 300 K on 44 crystals that are bonded in three dimensions, it lay typically 13% above single crystals' measured values and 50% above polycrystals', and one in ten was off by a factor of 2. None of those was a metal or a magnet, or held hydrogen."}, "notes": ["The conductivity is a mean over directions, for the perfect lattice as it is at 0 K, whether or not that survives to this temperature.", "The force constants were fitted to the forces in 44 randomly displaced supercells, with Born charges found by perturbation theory with PBEsol+U, on the crystal as relaxed in that, with a U of 6.2 eV on Ni.", "The strongest bonds set the cubic forces' share, which says little of a loosely held atom.", "The carriers' medians are weighted by the heat that each mode carries, and that of the free path needn't be the product of the other two. These medians follow whichever modes still carry the heat, so more scattering can raise them.", "Branches are counted from the lowest at each wavevector.", "The phonons' mesh has 567 wavevectors, and a listed mode's share of the heat is that of all its equivalent wavevectors together. The modes nearest Γ also stand for the longer waves that the mesh misses, so their shares, and those of the lowest frequencies, depend on the mesh.", "Tunnelling between branches is in the conductivity, and is left out of the shares of the heat and of the medians.", "The grains' walls are taken to scatter every phonon. The values by axis within one grain have the bulk crystal's tunnelling.", "An element's sites are numbered in the order in which the structure lists them.", "The heat capacity and the diffusivity too are the vibrations' alone.", "Wavevectors q are in the reciprocal axes of the conventional cell.", "The values leave out spin–orbit coupling.", "The remaining notes are on the crystal's structure and ground state.", "In our tests on oxides of divalent Mn or Ni, the gap in r²SCAN with a U was mostly too narrow, by up to 1.8 eV.", "r²SCAN+U can choose the wrong magnetic order, or give one to a crystal that really has none."], "values": {"conductivity_W_per_m_K": 3.2, "conductivity_by_axis_W_per_m_K": {"a": 3.4, "b": 3.4, "c": 2.8}, "isotopically_pure_conductivity_W_per_m_K": 3.2, "conductivity_in_100_nm_grains_W_per_m_K": 2.7, "conductivity_by_axis_within_one_100_nm_grain_W_per_m_K": {"a": 2.8, "b": 2.8, "c": 2.3}, "frequency_below_which_heat_is_carried_in_100_nm_grains_cm-1": {"50%": 85, "90%": 343}, "percent_of_heat_by_the_lowest_three_branches_in_100_nm_grains": 51, "lattice_thermal_diffusivity_mm2_per_s": 1.1, "isochoric_heat_capacity_MJ_per_m3_K": 2.87, "heat_carriers": {"median_free_path_nm": 11, "median_speed_km_per_s": 2.7, "median_lifetime_ps": 4.3, "percent_of_heat_capacity_that_carries_half_the_heat": 1.0}, "frequency_below_which_heat_is_carried_cm-1": {"50%": 71, "90%": 321}, "percent_of_heat_by_frequency_cm-1": {"0 to 50": 34, "50 to 100": 28, "100 to 150": 11, "150 to 200": 6, "200 to 250": 4, "250 to 300": 4, "300 to 350": 5, "350 to 400": 5, "over 400": 3}, "percent_of_heat_by_branch": {"1": 15, "2": 21, "3": 24, "4": 1, "5": 1, "6": 1, "7 to 45": 36}, "modes_that_carry_the_most_heat": [{"branch": 3, "at": "q = (1/9, 0, 0)", "equivalent_wavevectors": 6, "frequency_cm-1": 43, "speed_km_per_s": 5.7, "lifetime_ps": 17, "percent_of_heat": 8.2}, {"branch": 3, "at": "q = (0, 0, 1/7)", "equivalent_wavevectors": 2, "frequency_cm-1": 40, "speed_km_per_s": 5.8, "lifetime_ps": 22, "percent_of_heat": 3.7}, {"branch": 2, "at": "q = (1/9, 0, 0)", "equivalent_wavevectors": 6, "frequency_cm-1": 24, "speed_km_per_s": 3.2, "lifetime_ps": 23, "percent_of_heat": 3.5}, {"branch": 3, "at": "q = (1/9, 0, 1/7)", "equivalent_wavevectors": 6, "frequency_cm-1": 57, "speed_km_per_s": 5.4, "lifetime_ps": 8.9, "percent_of_heat": 3.2}, {"branch": 2, "at": "q = (0, 1/9, 1/7)", "equivalent_wavevectors": 6, "frequency_cm-1": 34, "speed_km_per_s": 3.2, "lifetime_ps": 20, "percent_of_heat": 2.6}, {"branch": 2, "at": "q = (1/9, 0, 1/7)", "equivalent_wavevectors": 6, "frequency_cm-1": 34, "speed_km_per_s": 3.2, "lifetime_ps": 17, "percent_of_heat": 2.3}, {"branch": 1, "at": "q = (0, 1/9, 1/7)", "equivalent_wavevectors": 6, "frequency_cm-1": 34, "speed_km_per_s": 3.1, "lifetime_ps": 18, "percent_of_heat": 2.2}, {"branch": 3, "at": "q = (0, 1/9, 1/7)", "equivalent_wavevectors": 6, "frequency_cm-1": 55, "speed_km_per_s": 5.2, "lifetime_ps": 6.3, "percent_of_heat": 2.1}], "heat_capacity_weighted_anharmonic_linewidth_percent_of_frequency": 3.7, "cubic_forces_at_classical_thermal_displacements_percent_of_harmonic": 20, "four_phonon_percent_of_heat_carrying_phonons_scattering": 11, "tunnelling_percent_of_conductivity": 17}, "structure": {"cell": {"a": 5.764, "c": 7.091}, "sites": [["Ba", "1a", 0, 0, 0], ["Ba", "2d", "1/3", "2/3", 0.3387], ["Ni", "1b", 0, 0, 0.5], ["Ta", "2d", "1/3", "2/3", 0.8233], ["O", "3e", 0.5, 0, 0], ["O", "6i", 0.1715, 0.8285, 0.6751]], "relaxed_in": "r²SCAN+U (U = 2.4 eV on Ni)", "starting_structure": "a measured one from the Crystallography Open Database"}, "ground_state": {"method": "r²SCAN+U", "program": "dft", "energy_above_hull_meV_per_atom": 0, "magnetic_order": "antiferromagnetic"}, "notes_on_the_results": {"notes": ["The forces are those of the antiferromagnetic state that was calculated, at 0 K. Its spins then have less symmetry than the crystal, so the fit averages the force constants over their domains, and misses the harmonic forces by 0.5%. Heat that the spins carry is left out, and so is their scattering of phonons. That scattering would lower the lattice's part, above all where the spins are disordered. In our test at 300 K, MnF₂, MnO and MnTe, and NiO and Fe₂O₃ with a U, came out at 0.7 to 1.4 times their measured conductivities, but Cr₂O₃ at 3.4 times.", "The conductivity would be 11% higher without four-phonon scattering, and unchanged in the relaxation-time approximation.", "Our own correction for the longest sound waves, which phono3py's mesh samples poorly, gives 11% of the conductivity.", "Tunnelling isn't calculated again for the mean values without four-phonon scattering, with one isotope of each element and in grains, but is held at 0.55 W/(m K).", "By the fitted force constants, the lowest optical mode at Γ is 100 cm⁻¹, moving the atoms mostly along c, with 90% of its kinetic energy on Ba (77% on Ba1 and 13% on Ba2); and the lowest mode of the waves that double the cell, at A, is 56 cm⁻¹, moving the atoms mostly perpendicular to c, with 47% of its kinetic energy on Ba (26% on Ba1 and 21% on Ba2) and 43% on Ta.", "A separate calculation of its harmonic spectrum, by frozen waves, found no imaginary mode at its own wavevectors."]}, "run_times": {"this_property": ["Drawing of randomly displaced supercells: 2 s on 4 vCPUs (Intel Xeon).", "r²SCAN+U single point, 48 runs (spin-polarised): from 24 s (150 atoms, 1 k-point) to 2.3 min (150 atoms, 6 k-points) on 16 vCPUs, summing to 46 min.", "PBEsol+U single point (30 atoms, 24 k-points, spin-polarised): 14 s on 4 vCPUs (AMD EPYC).", "PBEsol+U single point (30 atoms, 96 k-points, spin-polarised): 26 s on 16 vCPUs (AMD EPYC).", "PBEsol+U relaxation (30 atoms, 24 k-points, spin-polarised, 5 steps): 12 s on 16 vCPUs (AMD EPYC).", "PBEsol+U single point with band energies, 3 runs (30 atoms, 96 k-points, spin-polarised): from 25 s (bands at 10 k-points) to 35 s (bands at 27 k-points) on 16 vCPUs (AMD EPYC), summing to 89 s.", "PBEsol+U DFPT permittivity and Born charges with their ground state (30 atoms, 24 k-points, 160-point k-mesh for the field's response in a reduced basis, spin-polarised): 7.6 min on 32 vCPUs (AMD EPYC).", "phono3py and FourPhonon, phonon Boltzmann transport with three-phonon scattering and randomly sampled four-phonon processes, after a fit of force constants to given forces (15 atoms, 567 three-phonon q-points): 4.2 min on 16 vCPUs (AMD EPYC).", "Together these used 18 vCPU-hours."]}}